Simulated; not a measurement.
{"formula": "Th2B2C3", "space_group": "Pnnm", "property": "electric field gradients and quadrupole couplings", "method": {"name": "r²SCAN", "program": "dft", "known_error": "In our tests on 74 crystals, 83 quadrupole couplings of various elements lay typically 10% from the measured ones, and within 25% four times in five, though small ones can be far off."}, "notes": ["The gradients are for atoms at rest. Vzz is the tensor's principal value of largest size. A coupling is the size of eQVzz/h, for the isotope's tabulated quadrupole moment Q (Stone, IAEA, INDC(NDS)-0833, 2021). A site's number counts its element's sites in the structure's order.", "Spin–orbit coupling is left out, which can move the gradients at and beside Th. In our tests it moved some heavy elements' by next to nothing, and Bi's in Bi₂Se₃ by over half.", "We haven't compared a gradient at Th with measurement, so the known error doesn't cover it."], "caution": "Some of these results are doubtful; see the notes after them.", "structure": {"cell": {"a": 3.997, "b": 13.129, "c": 3.66}, "sites": [["Th", "4g", 0.3571, 0.3562, 0], ["B", "4g", 0.3311, 0.0515, 0], ["C", "2a", 0, 0, 0], ["C", "4g", 0.3915, 0.1666, 0]], "relaxed_in": "r²SCAN", "starting_structure": "a calculated one from the Open Quantum Materials Database"}, "values": {"sites": {"Th": {"Vzz_1e21_V_per_m2": -12.6, "asymmetry": 0.05, "isotope": "229Th", "quadrupole_coupling_size_MHz": 949, "highest_NQR_line_MHz": 285}, "B": {"Vzz_1e21_V_per_m2": 1.71, "asymmetry": 0.97, "isotope": "11B", "quadrupole_coupling_size_MHz": 1.68, "highest_NQR_line_MHz": 0.961}, "C1": {"Vzz_1e21_V_per_m2": -2.69, "asymmetry": 0.2}, "C2": {"Vzz_1e21_V_per_m2": -1.39, "asymmetry": 0.62}}}, "ground_state": {"method": "r²SCAN", "program": "dft", "energy_above_hull_meV_per_atom": 0, "magnetic_order": "none"}, "notes_on_the_results": {"notes": ["By Löwdin's projections, B's p orbital along the axis of Vzz holds 0.72 electrons, and the two across it 0.84 each on average. These counts move charge from anions to cations, so they compare only between sites with like neighbours, and to about 0.03 electron. In our tests an imbalance of under 0.2 electron followed the gradient poorly.", "At Th, C1 and C2, a coarser mesh of k-points may change the gradient by up to a quarter, or by 0.04 × 10²¹ V/m² where it is small.", "Where the asymmetry is near 1, Vzz's sign and axis say little."]}, "run_times": {"this_property": ["r²SCAN single point with electric field gradients, 2 runs (14 atoms): 7 s (462 k-points) and 12 s (1,008 k-points) on 16 vCPUs (AMD EPYC).", "r²SCAN single point (14 atoms, 462 k-points): 10 s on 16 vCPUs (AMD EPYC).", "Together these used 7.7 vCPU-minutes."]}}